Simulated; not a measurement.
{"material": "amorphous In₇₃Si₁₄W₁₃ oxide", "nominal_atomic_percent": {"In": 26.4, "O": 63.83, "Si": 5.06, "W": 4.7}, "how_its_cells_were_made": "The learned potential PET-MAD-S 1.6 cooled 6 melts of about 99 atoms (starting temperature 2800 to 3500 K) at 62 to 76 K/ps, with its pressure corrected to DFT's, to 45% of their starting temperature, and then to 300 K in a few ps. VASP, in r²SCAN+rVV10 without spin, then relaxed each glass's atoms and volume at 0 K. Springs kept the hot anions from pairing. So fast a quench leaves more disorder than a real glass has, and the composition may really crystallise or unmix.", "cells": 6, "density": {"method": "The volume that VASP's r²SCAN+rVV10 gave after the learned potential's quench.", "known_error": "It was 4% from the measured density (root mean square) in 45 oxide glasses and dense films.", "g_per_cm3": 6.38}, "thermal_conductivity": {"method": "Calculated by the harmonic theory of Allen and Feldman, in r²SCAN+rVV10 without spin, by our plane-wave PAW DFT code. That relaxed each cell's atoms again at its volume, to 0.003 eV/Å, and found its force constants by perturbation theory, at 500 eV and Γ. They were interpolated to 4×4×4 wavevectors, with the long-ranged forces of the Born charges. A mode's diffusivity sums its couplings to the others by the heat flux, and we gave that sum's delta function a Gaussian's standard deviation of 1.1 meV, which is four spacings of the lower half of the modes. The modes have Bose–Einstein statistics, and the structure is frozen at every temperature. Anharmonicity, the long free paths of sound waves, any electrons' heat and a film's interfaces are left out.", "known_error": "It usually reads low, and it failed its check on films. For about 55 bulk oxide glasses at room temperature, it gave a median 0.8 of the measured value, and 0.65 to 1.1 for eight in ten. About a quarter of those were measured as diffusivities, which we multiplied by our own heat capacities. For 19 oxide and nitride films the median was 0.8 too, but that range was 0.5 to 1.6, and it predicted the changes between one laboratory's films no better than assuming none. In–Zn and In–Ga–Zn oxides read 0.45 to 0.75, and no oxide of Hf or Zr could be checked. Other temperatures are nearly unchecked, and the cold values can be much lower still, as Si₃N₄'s was at 100 K.", "numerical_tests": "In tests on three to fourteen oxide cells each, other k-points, a higher cutoff or HSE06 moved the value at 300 K by under 2%. Twice the atoms moved Al₂O₃'s by 2%, and SiO₂'s by −1 ± 8%. VASP's force constants, with our own sum, agreed within 3% in two cells.", "at_300_k_w_per_m_k": 0.663, "its_standard_error_over_the_cells": 0.01, "by_cell_at_300_k_w_per_m_k": {"1": 0.632, "2": 0.664, "3": 0.7, "4": 0.684, "5": 0.622, "6": 0.677}, "thermal_diffusivity_at_300_k_mm2_per_s": 0.281, "by_temperature_w_per_m_k": {"100 K": 0.389, "150 K": 0.501, "200 K": 0.576, "250 K": 0.627, "300 K": 0.663, "400 K": 0.708, "500 K": 0.733, "600 K": 0.749}}, "minimum_thermal_conductivity": {"method": "Cahill and Pohl's formula, for comparison, with the speeds of sound from Voigt's averages of VASP's r²SCAN+rVV10 elastic constants. For those a learned potential proposed how the ions follow a strain.", "known_error": "For about 75 oxides and nitrides, the value at 300 K was a median 1.0 times the measured one, and 0.7 to 1.6 for eight in ten. Such cells' Young's moduli average about a fifth under the measured ones, so the speeds are probably a tenth low.", "longitudinal_and_transverse_speeds_km_per_s": [4.69, 2.4], "at_300_k_w_per_m_k": 0.86, "at_high_temperature_w_per_m_k": 0.95}, "thermodynamics": {"method": "Our harmonic sums over the same r²SCAN+rVV10 modes of our DFT code, at constant volume.", "known_error": "They weren't checked against measurements. They leave out anharmonicity, expansion, the glass transition and the configurational entropy.", "heat_capacity_j_per_g_k": {"100 K": 0.167, "150 K": 0.24, "200 K": 0.296, "250 K": 0.338, "300 K": 0.37, "400 K": 0.411, "500 K": 0.436, "600 K": 0.451}, "vibrational_entropy_at_300_k_j_per_k_and_mole_of_atoms": 21.0, "zero_point_energy_mev_per_atom": 69.4}, "vibrations": {"method": "Our sums over the same harmonic r²SCAN+rVV10 modes and Allen–Feldman diffusivities of our DFT code, with the cells pooled. A participation ratio is 1 where all atoms share a mode's energy equally.", "known_error": "They weren't checked against measurements. In four cells of various glasses, VASP's wavenumbers agreed within about 5 cm⁻¹ (root mean square). So small a cell describes the lowest band poorly, and overstates a localised mode's participation ratio.", "columns": ["per cent of the modes", "their mean diffusivity in mm²/s", "per cent of the conductivity at 300 K", "their mean participation ratio at Γ", "per cent of the infrared intensity at Γ, by the Born charges of every cell"], "by_wavenumber_per_cm": {"0 to 100": [11.7, 0.487, 26.7, 0.25, 1.4], "100 to 200": [20.2, 0.361, 33.3, 0.33, 6.4], "200 to 300": [15.1, 0.222, 14.2, 0.35, 11.5], "300 to 400": [12.9, 0.201, 9.8, 0.28, 13.3], "400 to 500": [11.7, 0.195, 7.4, 0.24, 16.1], "500 to 600": [10.4, 0.183, 5.3, 0.19, 13.2], "600 to 700": [6.3, 0.132, 1.9, 0.12, 9.2], "700 to 800": [2.6, 0.108, 0.5, 0.08, 6.6], "800 to 900": [4.4, 0.102, 0.6, 0.07, 10.6], "900 to 1000": [3.5, 0.08, 0.3, 0.07, 7.6], "1000 to 1100": [1.1, 0.074, 0.1, 0.04, 4.2]}}, "dielectric_response": {"method": "Perturbation theory in r²SCAN+rVV10 by our DFT code, on a shifted 2×2×2 mesh, with the ions' part from the harmonic modes at Γ. One soft mode can dominate that part in a cell, so these are medians over every cell.", "known_error": "These weren't themselves checked against measurements. In 356 oxide cells both constants were a median 2% above those of a method in VASP, whose static constant erred by about 25% against measured oxides. That one was 1.6 to 1.8 times too high for five of nine films with much La or Zr, and only 0.4 to 0.6 of the four highest measured constants, those of Nb₂O₅, SrTa₂O₆, LaLuO₃ and a bismuth borate.", "electronic_dielectric_constant": 4.07, "static_dielectric_constant": 15.0, "mean_born_charges_e": {"In": 3.36, "O": -2.08, "Si": 3.38, "W": 5.66}}, "run_times": ["r²SCAN+rVV10 relaxation, perturbation theory with a field and Allen–Feldman sums in our DFT code, 6 runs (96 to 100 atoms): 571 to 795 s each on 16 vCPUs (AMD EPYC)."]}